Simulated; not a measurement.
{"formula": "La2Mn2C2N", "space_group": "C2/m", "property": "Bader charges", "method": {"name": "r²SCAN, with Bader's analysis of the density", "program": "our DFT code", "known_error": "In our tests on over 100 crystals, our DFT code's and VASP's mean charges of an element differed by 0.01 e in the median, and by about 0.3 e at most, in perchlorates, where our DFT code's match a calculation with all the electrons."}, "notes": ["A Bader charge is not an oxidation state: in a salt it's usually smaller, and in an alloy it also counts how the atoms share the space.", "Our own script averages the atoms' charges, and gives any maximum of the density on a bond between two like atoms of a non-metal or metalloid to those atoms.", "Electrons between the atoms, as in an electride, count as an atom's unless the density has a maximum there.", "The remaining notes are on the crystal's structure and ground state.", "r²SCAN can give a metal moments that are too large, or that the real one lacks, and can choose the wrong order."], "values": {"mean_charges_e": {"La": 1.56, "Mn": 0.9, "C": -1.64, "N": -1.64}, "mean_basin_volumes_Å3": {"La": 19.8, "Mn": 10.2, "C": 14.8, "N": 11.8}}, "structure": {"cell": {"a": 10.56, "b": 3.47, "c": 6.523, "beta": 121.95}, "sites": [["La", "4i", 0.4339, 0, 0.6707], ["Mn", "4i", 0.2002, 0, 0.081], ["C", "4i", 0.1958, 0, 0.7577], ["N", "2a", 0, 0, 0]], "relaxed_in": "r²SCAN", "starting_structure": "a calculated one from the Alexandria database"}, "ground_state": {"method": "r²SCAN", "program": "our DFT code", "energy_above_hull_meV_per_atom": 117, "magnetic_order": "antiferromagnetic"}, "run_times": {"this_property": ["Our DFT code, r²SCAN single point with Bader charges (7 atoms, 980 k-points, spin-polarised): 61 s on 16 vCPUs (AMD EPYC)."]}}